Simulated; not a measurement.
{"material": "Ni(111) on AlN(11−20) (wurtzite structure)", "family": "metal films on covalent crystals", "design": {"metal": "Ni(111)", "substrate": "AlN(11-20)"}, "interface": "Ni(111) on AlN(11−20) (wurtzite structure)", "metal_structure": "fcc", "model": "A clean film on a clean face, at 0 K. It is strained to a common cell with at least six of its atoms to a layer, and never to a smaller one or a multiple of that, even where the two lattices match, so it usually meets the face at many different sites. The work of adhesion is the work to part them, or twice the metal's surface energy if that is less. The contact angle follows from it by the Young–Dupré equation.", "method": "r²SCAN+rVV10 with PAW at 450 eV, in the DFT code. The learned potential PET-MAD searched for the face's reconstruction and the film's placing, and DFT relaxed the lowest that it found, with the ceramic's lower half held and the film's outer layers rigid. There is no dipole correction. Each material's crystal and surface energy, and an insulator's band edges, were calculated once beforehand, and aren't among this design's timed runs.", "check_against_measurements": {"summary": "This method failed its check. The work of adhesion was compared with published wetting, mostly read at second hand. Nearly all is of liquid drops, whose works were divided by 0.78, the median ratio of the liquids' measured tensions to the calculated surface energies. On 27 pairs, changes were 0.65 J/m² off, where 0.45 was allowed and predicting none gives 0.61, and the values were 0.7 J/m² too high on average, perhaps because the measured faces were oxidised. Changes of metal on one crystal were 0.44 off, against 0.70, and changes of crystal 0.92, against 0.36. The angle was not scored, and the height and the barrier are unchecked. Only six of the listed crystals were compared, and no film of Sb, Bi or a compound.", "properties": {}}, "warnings": ["The pair was screened for reactions by a potential with no spin, which can miss this metal's."], "work_of_adhesion_J_per_m2": 2.31, "work_to_part_J_per_m2": 2.31, "work_to_part_before_sides_relax_J_per_m2": 3.05, "work_to_part_by_PET_MAD_J_per_m2": 2.13, "given_back_as_sides_relax_J_per_m2": {"film": 0.36, "ceramic": 0.37}, "contact_angle_degrees": 94, "metal_surface_energy_J_per_m2": 2.47, "ceramic_surface_energy_mean_of_both_faces_J_per_m2": 2.71, "first_layer_above_highest_ceramic_atom_angstrom": 1.95, "first_layer_to_nearest_ceramic_atom": {"Ni–Al": {"least_angstrom": 2.32, "mean_angstrom": 2.59, "film_atoms": 16, "film_atoms_near_the_least": 12, "near_means_within_angstrom": 0.35}, "Ni–N": {"least_angstrom": 1.99, "mean_angstrom": 2.52, "film_atoms": 16, "film_atoms_near_the_least": 8, "near_means_within_angstrom": 0.35}}, "in_the_top_angstrom_of_a_cell_of_the_bare_face": "2 N and 2 Al", "area_angstrom2": 80.2, "film_principal_strains": [0.0144, -0.0505], "angle_as_laid_between_film_shortest_in_plane_bond_and_face_shortest_repeat_degrees": 0.0, "k_mesh": [5, 2, 1], "electron_barrier_with_HSE06_edges_eV": 3.05, "ceramic_HSE06_gap_on_its_mesh_eV": 5.63, "barrier_range_over_the_middle_atoms_eV": 0.15, "barrier_definition": "The bulk's HSE06 conduction edge, lined up on the electrostatic potential at the slab's middle atoms, less the slab's r²SCAN+rVV10 Fermi level. The range is the span of those atoms' line-ups. That span is between single sites of a thin, relaxed slab, and isn't the mean's error. In 173 test designs the innermost atoms alone moved the mean by at most about 0.25 eV.", "bulk_HSE06_and_r2SCAN_edges_seconds_on_16_CPUs": 20, "structure_relaxed_by_PET_MAD": {"cell_angstrom": [[0.0, 4.973, 0.0], [-16.123, 0.0, 0.0], [0.0, 0.0, 26.767]], "elements": ["Al", "Al", "Al", "Al", "Al", "Al", "N", "N", "N", "N", "N", "N", "Al", "Al", "Al", "N", "N", "N", "Al", "Al", "Al", "N", "N", "N", "Al", "Al", "Al", "N", "N", "N", "Al", "Al", "Al", "N", "N", "N", "Al", "Al", "Al", "Al", "Al", "Al", "N", "N", "N", "N", "N", "N", "Al", "Al", "Al", "Al", "Al", "Al", "N", "N", "N", "N", "N", "N", "Al", "Al", "Al", "N", "N", "N", "Al", "Al", "Al", "N", "N", "N", "Ni", "Ni", "Ni", "Ni", "Ni", "Ni", "Ni", "Ni", "Ni", "Ni", "Ni", "Ni", "Ni", "Ni", "Ni", "Ni", "Ni", "Ni", "Ni", "Ni", "Ni", "Ni", "Ni", "Ni", "Ni", "Ni", "Ni", "Ni", "Ni", "Ni", "Ni", "Ni", "Ni", "Ni", "Ni", "Ni", "Ni", "Ni", "Ni", "Ni", "Ni", "Ni", "Ni", "Ni", "Ni", "Ni", "Ni", "Ni", "Ni", "Ni", "Ni", "Ni", "Ni", "Ni", "Ni", "Ni", "Ni", "Ni", "Ni", "Ni", "Ni", "Ni", "Ni", "Ni"], "positions_angstrom": [[-0.736, 4.888, 5.665], [-6.111, 4.888, 5.665], [-11.485, 4.888, 5.665], [-4.64, 2.401, 5.665], [-10.015, 2.401, 5.665], [-15.389, 2.401, 5.665], [-0.895, 3.124, 5.5], [-6.269, 3.124, 5.5], [-11.644, 3.124, 5.5], [-4.481, 0.638, 5.5], [-9.856, 0.638, 5.5], [-15.23, 0.638, 5.5], [-3.575, 0.017, 6.987], [-8.949, 0.017, 6.987], [-14.324, 0.017, 6.987], [-3.582, 3.092, 7.018], [-8.956, 3.092, 7.018], [-14.33, 3.092, 7.018], [-1.8, 2.504, 6.987], [-7.175, 2.504, 6.987], [-12.549, 2.504, 6.987], [-1.794, 0.606, 7.019], [-7.168, 0.606, 7.019], [-12.542, 0.606, 7.019], [-0.896, 0.004, 8.59], [-6.27, 0.004, 8.59], [-11.645, 0.004, 8.59], [-0.896, 3.078, 8.59], [-6.27, 3.078, 8.59], [-11.645, 3.078, 8.59], [-4.479, 2.49, 8.59], [-9.853, 2.49, 8.59], [-15.228, 2.49, 8.59], [-4.479, 0.592, 8.59], [-9.853, 0.592, 8.59], [-15.228, 0.592, 8.59], [-3.579, -0.003, 10.132], [-8.958, 0.002, 10.124], [-14.326, 0.003, 10.127], [-1.79, 2.489, 10.125], [-7.17, 2.482, 10.132], [-12.547, 2.488, 10.127], [-3.583, 3.072, 10.151], [-8.963, 3.078, 10.146], [-14.329, 3.081, 10.152], [-1.785, 0.593, 10.145], [-7.166, 0.584, 10.15], [-12.544, 0.593, 10.15], [-0.859, 0.01, 11.689], [-6.264, -0.024, 11.71], [-11.657, -0.001, 11.707], [-4.486, 2.462, 11.711], [-9.89, 2.493, 11.69], [-15.215, 2.491, 11.711], [-0.848, 3.105, 11.654], [-6.262, 3.064, 11.697], [-11.672, 3.088, 11.698], [-4.488, 0.577, 11.698], [-9.901, 0.615, 11.652], [-15.201, 0.607, 11.697], [-3.543, 4.955, 13.184], [-8.991, 4.985, 13.139], [-14.343, 4.981, 13.229], [-3.536, 3.078, 13.195], [-8.973, 3.116, 13.179], [-14.338, 3.086, 13.299], [-1.762, 2.502, 13.141], [-7.211, 2.468, 13.179], [-12.529, 2.483, 13.229], [-1.784, 0.634, 13.17], [-7.22, 0.592, 13.188], [-12.536, 0.592, 13.288], [-3.383, 4.925, 15.483], [-17.444, 3.604, 15.304], [-7.336, 4.989, 15.067], [-5.395, 3.688, 15.224], [-3.41, 7.469, 15.069], [-17.483, 6.022, 15.034], [-11.438, 4.89, 14.856], [-9.396, 3.564, 15.044], [-7.38, 7.413, 15.475], [-5.353, 6.187, 15.227], [-15.488, 4.864, 15.318], [-13.464, 3.579, 15.237], [-11.388, 7.375, 15.328], [-9.425, 6.116, 15.288], [-15.436, 7.342, 14.853], [-13.411, 6.072, 15.262], [-3.978, 6.183, 17.286], [-18.04, 4.898, 17.298], [-8.02, 6.111, 17.298], [-5.979, 4.908, 17.221], [-3.966, 8.606, 17.299], [-18.084, 7.352, 17.202], [-12.011, 6.115, 17.258], [-10.046, 4.854, 17.145], [-8.013, 8.686, 17.264], [-5.981, 7.399, 17.303], [-16.064, 6.177, 17.168], [-14.059, 4.886, 17.278], [-12.047, 8.635, 17.217], [-9.996, 7.395, 17.283], [-16.048, 8.584, 17.266], [-14.043, 7.349, 17.236], [-4.565, 7.381, 19.266], [-2.55, 6.138, 19.266], [-8.596, 7.381, 19.266], [-6.58, 6.138, 19.266], [-4.565, 4.894, 19.266], [-2.55, 3.651, 19.266], [-12.627, 7.381, 19.266], [-10.611, 6.138, 19.266], [-8.596, 4.894, 19.266], [-6.58, 3.651, 19.266], [-16.658, 7.381, 19.266], [-14.642, 6.138, 19.266], [-12.627, 4.894, 19.266], [-10.611, 3.651, 19.266], [-16.658, 4.894, 19.266], [-14.642, 3.651, 19.266], [-3.221, 4.894, 21.267], [-17.329, 3.651, 21.267], [-7.252, 4.894, 21.267], [-5.237, 3.651, 21.267], [-3.221, 7.381, 21.267], [-17.329, 6.138, 21.267], [-11.283, 4.894, 21.267], [-9.268, 3.651, 21.267], [-7.252, 7.381, 21.267], [-5.237, 6.138, 21.267], [-15.314, 4.894, 21.267], [-13.298, 3.651, 21.267], [-11.283, 7.381, 21.267], [-9.268, 6.138, 21.267], [-15.314, 7.381, 21.267], [-13.298, 6.138, 21.267]]}, "structure_relaxed_by_DFT": {"cell_angstrom": [[0.0, 4.973, 0.0], [-16.123, 0.0, 0.0], [0.0, 0.0, 26.767]], "elements": ["Al", "Al", "Al", "Al", "Al", "Al", "N", "N", "N", "N", "N", "N", "Al", "Al", "Al", "N", "N", "N", "Al", "Al", "Al", "N", "N", "N", "Al", "Al", "Al", "N", "N", "N", "Al", "Al", "Al", "N", "N", "N", "Al", "Al", "Al", "Al", "Al", "Al", "N", "N", "N", "N", "N", "N", "Al", "Al", "Al", "Al", "Al", "Al", "N", "N", "N", "N", "N", "N", "Al", "Al", "Al", "N", "N", "N", "Al", "Al", "Al", "N", "N", "N", "Ni", "Ni", "Ni", "Ni", "Ni", "Ni", "Ni", "Ni", "Ni", "Ni", "Ni", "Ni", "Ni", "Ni", "Ni", "Ni", "Ni", "Ni", "Ni", "Ni", "Ni", "Ni", "Ni", "Ni", "Ni", "Ni", "Ni", "Ni", "Ni", "Ni", "Ni", "Ni", "Ni", "Ni", "Ni", "Ni", "Ni", "Ni", "Ni", "Ni", "Ni", "Ni", "Ni", "Ni", "Ni", "Ni", "Ni", "Ni", "Ni", "Ni", "Ni", "Ni", "Ni", "Ni", "Ni", "Ni", "Ni", "Ni", "Ni", "Ni", "Ni", "Ni", "Ni", "Ni"], "positions_angstrom": [[-0.736, 4.888, 5.665], [-6.111, 4.888, 5.665], [-11.485, 4.888, 5.665], [-4.64, 2.401, 5.665], [-10.015, 2.401, 5.665], [-15.389, 2.401, 5.665], [-0.895, 3.124, 5.5], [-6.269, 3.124, 5.5], [-11.644, 3.124, 5.5], [-4.481, 0.638, 5.5], [-9.856, 0.638, 5.5], [-15.23, 0.638, 5.5], [-3.575, 0.017, 6.987], [-8.949, 0.017, 6.987], [-14.324, 0.017, 6.987], [-3.582, 3.092, 7.018], [-8.956, 3.092, 7.018], [-14.33, 3.092, 7.018], [-1.8, 2.504, 6.987], [-7.175, 2.504, 6.987], [-12.549, 2.504, 6.987], [-1.794, 0.606, 7.019], [-7.168, 0.606, 7.019], [-12.542, 0.606, 7.019], [-0.896, 0.004, 8.59], [-6.27, 0.004, 8.59], [-11.645, 0.004, 8.59], [-0.896, 3.078, 8.59], [-6.27, 3.078, 8.59], [-11.645, 3.078, 8.59], [-4.479, 2.49, 8.59], [-9.853, 2.49, 8.59], [-15.228, 2.49, 8.59], [-4.479, 0.592, 8.59], [-9.853, 0.592, 8.59], [-15.228, 0.592, 8.59], [-3.581, 0.003, 10.136], [-8.961, 0.007, 10.128], [-14.328, 0.003, 10.129], [-1.79, 2.494, 10.128], [-7.169, 2.489, 10.135], [-12.545, 2.489, 10.129], [-3.582, 3.078, 10.142], [-8.963, 3.084, 10.138], [-14.327, 3.082, 10.141], [-1.788, 0.598, 10.136], [-7.169, 0.592, 10.141], [-12.546, 0.595, 10.141], [-0.867, 0.02, 11.688], [-6.27, -0.005, 11.708], [-11.67, 0.006, 11.709], [-4.482, 2.48, 11.708], [-9.886, 2.505, 11.69], [-15.206, 2.494, 11.709], [-0.843, 3.113, 11.648], [-6.259, 3.082, 11.688], [-11.667, 3.093, 11.69], [-4.492, 0.595, 11.69], [-9.909, 0.625, 11.648], [-15.208, 0.609, 11.689], [-3.543, 4.977, 13.184], [-8.991, 5.009, 13.141], [-14.357, 4.966, 13.225], [-3.527, 3.108, 13.171], [-8.956, 3.153, 13.149], [-14.312, 3.084, 13.267], [-1.762, 2.524, 13.14], [-7.212, 2.492, 13.179], [-12.522, 2.474, 13.225], [-1.799, 0.667, 13.144], [-7.228, 0.624, 13.168], [-12.564, 0.594, 13.266], [-3.364, 4.898, 15.497], [-17.43, 3.594, 15.348], [-7.324, 4.963, 15.08], [-5.377, 3.644, 15.277], [-3.39, 7.442, 15.077], [-17.46, 6.01, 15.044], [-11.415, 4.876, 14.862], [-9.375, 3.541, 15.061], [-7.365, 7.376, 15.488], [-5.334, 6.149, 15.277], [-15.464, 4.864, 15.366], [-13.446, 3.572, 15.286], [-11.38, 7.376, 15.36], [-9.417, 6.085, 15.348], [-15.42, 7.344, 14.873], [-13.385, 6.053, 15.293], [-3.962, 6.16, 17.315], [-18.041, 4.879, 17.328], [-8.004, 6.097, 17.336], [-5.967, 4.884, 17.264], [-3.958, 8.587, 17.332], [-18.065, 7.343, 17.242], [-12.002, 6.103, 17.294], [-10.021, 4.842, 17.215], [-7.992, 8.651, 17.295], [-5.97, 7.374, 17.346], [-16.05, 6.153, 17.221], [-14.044, 4.873, 17.32], [-12.026, 8.618, 17.253], [-9.99, 7.373, 17.314], [-16.043, 8.578, 17.31], [-14.033, 7.34, 17.281], [-4.571, 7.364, 19.317], [-2.556, 6.12, 19.317], [-8.602, 7.364, 19.317], [-6.586, 6.12, 19.317], [-4.571, 4.877, 19.317], [-2.556, 3.634, 19.317], [-12.633, 7.364, 19.317], [-10.617, 6.12, 19.317], [-8.602, 4.877, 19.317], [-6.586, 3.634, 19.317], [-16.664, 7.364, 19.317], [-14.648, 6.12, 19.317], [-12.633, 4.877, 19.317], [-10.617, 3.634, 19.317], [-16.664, 4.877, 19.317], [-14.648, 3.634, 19.317], [-3.228, 4.877, 21.318], [-17.336, 3.634, 21.318], [-7.258, 4.877, 21.318], [-5.243, 3.634, 21.318], [-3.228, 7.364, 21.318], [-17.336, 6.12, 21.318], [-11.289, 4.877, 21.318], [-9.274, 3.634, 21.318], [-7.258, 7.364, 21.318], [-5.243, 6.12, 21.318], [-15.32, 4.877, 21.318], [-13.305, 3.634, 21.318], [-11.289, 7.364, 21.318], [-9.274, 6.12, 21.318], [-15.32, 7.364, 21.318], [-13.305, 6.12, 21.318]]}, "run_times": ["search of a film's placings with PET-MAD (136 atoms): 199 s on 16 vCPUs (AMD EPYC).", "r²SCAN+rVV10 relaxation of a slab (136 atoms): 622 s on 60 vCPUs (AMD EPYC).", "r²SCAN+rVV10 relaxation of a slab, 4 runs (64 to 72 atoms): 39 to 2,170 s each on 16 vCPUs (AMD EPYC, Intel Xeon).", "r²SCAN+rVV10 levels of a slab (136 atoms): 150 s on 60 vCPUs (AMD EPYC)."]}